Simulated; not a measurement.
{"material": "Ir₂Si on AlN(10-10)", "family": "contacts to nitride semiconductors", "design": {"semiconductor": "AlN", "face": "(10-10)", "contact": "Ir2Si"}, "name": "Ir₂Si on AlN(10-10)", "semiconductor": "AlN", "semiconductor_face": "(10-10)", "contact": "Ir2Si", "contact_structure": "Co₂Si type", "contact_space_group": "Pnma", "spin": "none, so any magnetic order is left out", "terminating_element": null, "segregated_element": null, "method": "Periodic cells of alternating semiconductor and contact, each with two interfaces and its own orientation of the contact, which takes the strain. The learned potential PET-MAD chose each cell's endings and arrangement. Our DFT code then relaxed all but the semiconductor's middle in r²SCAN (PAW, 480 eV). A barrier joins r²SCAN's Fermi level to the bulk's HSE06 band edges through the electrostatic potential in that middle, with spin–orbit coupling in the valence edge. It and the interface energy are means of the cell's two interfaces. The interface energy is against the bulk semiconductor and the strained contact, whose strain energy is the learned potential's, at the chemical potentials given, which are in the middle of any range that is left free, and against the pure element for any added atoms. That with no reservoir has each cell at the potentials that favour it least, of those that the two crystals allow. A relaxation has settled once its forces are under 0.12 eV/Å and the next step promises under 0.03 eV, or once they are under 0.35 eV/Å and two steps have gained under 0.03 eV.", "check_against_measurements": {"summary": "This method failed its comparison with measurements on such contacts. Against published electron barriers of 13 contacts on GaN and AlN, it was 1.16 eV off (root mean square), though studies of n-type and p-type layers differ by more than that among themselves. Within one study, the difference between two contacts was 1.00 eV off, which is worse than the 0.42 eV of predicting none. AlGaN₂, BN, most compounds and interface energies are unchecked. That comparison came before the search was made to favour stoichiometric faces, and a rerun of most of its cases was still worse than predicting none. The calculated gaps of GaN and AlN are 3.15 and 5.61 eV, against a measured 3.43 (Liu et al., MRS Proceedings) and 6.02 (Physical Review B 82, 075208, 2010). So these values are this method's, and aren't known to be a real contact's.", "properties": {}}, "notes": ["with one cell, the barrier is that of the arrangement found, and another search could give a different one", "every interface is clean and at 0 K; the search lets the outer 3 to 4 Å of each crystal mix, which for a reactive metal can take up most or all of the contact, as that may be only 11 Å thick", "the search is short and can miss the lowest arrangement, and the barriers have no image lowering or band bending", "the k-mesh is shifted to leave out the zone's centre, so states at a band's very edge aren't sampled; a negative barrier means that the Fermi level lies in the band, and its size is rough", "VASP supplied the band edges' small steps from the k-mesh to the true extrema, and the spin–orbit shift", "in choosing the cells, any more or less N than a stoichiometric face has was priced at whichever end of the semiconductor's range of chemical potentials favours it least"], "electron_barrier_eV": 2.86, "hole_barrier_eV": 2.74, "hse06_band_gap_eV": 5.61, "interface_energy_J_per_m2": 1.75, "interface_energy_with_no_reservoir_J_per_m2": 2.18, "values_are": "means over the cells", "cells_without_a_result": 0, "barrier_standard_error_eV": 0.27, "barrier_standard_error_is": "from the 0.27 eV by which such a contact's cells usually scatter", "chemical_potentials_against_the_elements_eV": {"Al": -1.63, "N": -1.63, "Ir": -0.37, "Si": -0.74}, "cells": [{"contact_face": "(001)", "contact_strains_percent": [4.0, -5.8], "area_angstrom2": 61.8, "formula": "Al72Ir41N72Si25", "electron_barrier_eV": 2.86, "hole_barrier_eV": 2.74, "interface_energy_J_per_m2": 1.75, "rough_electron_barriers_at_the_semiconductors_upper_and_lower_faces_from_the_field_in_its_middle_eV": [3.06, 2.66], "k_mesh": [6, 2, 1], "largest_force_eV_per_angstrom": 0.078, "relaxation_settled": true, "thickest_mixed_layer_angstrom": 0.0, "contact_atoms": 66, "contact_atoms_over_3.6_angstrom_from_the_semiconductors": 46, "structure_from_the_learned_potential": {"lattice_angstrom": [[0.0, 4.974, 0.0], [-12.424, 0.0, 0.0], [-3.624, 0.067, 39.513]], "species": ["Ir", "Ir", "Ir", "Ir", "Ir", "Ir", "Si", "Si", "Si", "Ir", "Ir", "Si", "Ir", "Ir", "Ir", "Si", "Si", "Si", "N", "Al", "Al", "Al", "Al", "N", "N", "N", "N", "N", "Al", "Al", "Al", "N", "N", "Al", "N", "N", "Al", "Al", "Al", "Al", "N", "N", "N", "Al", "N", "N", "Al", "Al", "N", "Al", "Al", "N", "Al", "N", "Al", "N", "Al", "N", "Al", "N", "Al", "N", "Al", "N", "Al", "N", "Al", "N", "Al", "N", "Al", "N", "Al", "N", "Al", "N", "Al", "N", "Al", "N", "Al", "N", "Al", "N", "Al", "N", "Al", "N", "Al", "N", "Al", "N", "Al", "N", "Al", "N", "Al", "N", "Al", "N", "Al", "N", "Al", "N", "Al", "N", "Al", "N", "Al", "N", "Al", "N", "Al", "N", "Al", "N", "Al", "N", "Al", "N", "Al", "N", "Al", "N", "Al", "N", "Al", "N", "Al", "N", "Al", "N", "Al", "Al", "N", "N", "Al", "N", "N", "N", "Al", "Al", "Al", "Al", "N", "N", "Al", "Al", "N", "N", "N", "N", "Al", "Al", "N", "N", "N", "Al", "Al", "Al", "Al", "N", "Si", "Si", "Si", "Ir", "Ir", "Ir", "Ir", "Ir", "Ir", "Si", "Si", "Si", "Ir", "Ir", "Ir", "Ir", "Ir", "Ir", "Si", "Si", "Si", "Ir", "Ir", "Ir", "Ir", "Ir", "Ir", "Si", "Si", "Si", "Ir", "Ir", "Ir", "Ir", "Ir", "Ir", "Si", "Si", "Si", "Ir", "Ir", "Ir", "Ir", "Ir", "Ir", "Si", "Si", "Si"], "cartesian_positions_angstrom": [[-5.146, 0.978, -16.254], [-1.069, 0.988, -16.247], [-9.322, 1.122, -16.236], [-5.009, 3.41, -15.401], [-1.198, 3.419, -15.391], [-9.321, 3.66, -15.247], [-3.115, 4.968, -14.844], [-6.993, 4.535, -14.793], [-11.649, 4.545, -14.788], [-11.306, 1.939, -14.3], [-7.339, 1.941, -14.303], [-9.324, 0.503, -13.729], [-5.117, 0.415, -13.48], [-1.127, 0.426, -13.475], [-3.114, 3.18, -13.237], [-9.322, 2.729, -13.068], [-0.666, 2.77, -12.903], [-5.56, 2.77, -12.904], [-9.32, 3.063, -11.338], [-9.319, 5.0, -11.257], [-0.138, 5.029, -11.233], [-6.08, 0.054, -11.232], [-3.104, 5.004, -11.207], [-0.093, 3.106, -11.209], [-6.124, 3.103, -11.207], [-3.107, 3.147, -11.07], [-10.909, 0.587, -10.417], [-7.731, 0.587, -10.414], [-10.928, 2.483, -10.398], [-7.712, 2.482, -10.397], [-4.612, 2.495, -10.228], [-1.594, 0.628, -10.216], [-4.619, 0.628, -10.221], [-1.602, 2.496, -10.226], [-10.874, 3.076, -8.61], [-7.764, 3.076, -8.608], [-10.883, 4.982, -8.56], [-7.755, 4.981, -8.559], [-4.646, 4.981, -8.454], [-1.567, 4.982, -8.452], [-4.658, 3.093, -8.465], [-1.556, 3.094, -8.464], [-9.32, 0.594, -7.681], [-9.319, 2.498, -7.669], [-6.234, 0.598, -7.63], [-12.403, 0.599, -7.629], [-6.226, 2.497, -7.62], [-12.411, 2.497, -7.619], [-3.107, 0.605, -7.572], [-3.107, 2.496, -7.57], [-6.216, 0.014, -5.822], [-6.22, 3.088, -5.838], [-3.106, 0.009, -5.794], [-3.106, 3.092, -5.805], [0.005, 0.014, -5.822], [0.008, 3.088, -5.838], [-9.318, 0.017, -5.847], [-9.318, 3.084, -5.871], [-7.765, 2.501, -4.931], [-7.765, 0.602, -4.931], [-4.659, 2.501, -4.931], [-4.659, 0.602, -4.931], [-1.553, 2.501, -4.931], [-1.553, 0.602, -4.931], [-10.871, 2.501, -4.931], [-10.871, 0.602, -4.931], [-4.659, 0.014, -3.138], [-4.659, 3.089, -3.138], [-1.553, 0.014, -3.138], [-1.553, 3.089, -3.138], [-10.871, 0.014, -3.138], [-10.871, 3.089, -3.138], [-7.765, 0.014, -3.138], [-7.765, 3.089, -3.138], [-6.212, 2.501, -2.242], [-6.212, 0.602, -2.242], [-3.106, 2.501, -2.242], [-3.106, 0.602, -2.242], [0.0, 2.501, -2.242], [0.0, 0.602, -2.242], [-9.318, 2.501, -2.242], [-9.318, 0.602, -2.242], [-3.106, 0.014, -0.448], [-3.106, 3.089, -0.448], [0.0, 0.014, -0.448], [0.0, 3.089, -0.448], [-9.318, 0.014, -0.448], [-9.318, 3.089, -0.448], [-6.212, 0.014, -0.448], [-6.212, 3.089, -0.448], [-4.659, 2.501, 0.448], [-4.659, 0.602, 0.448], [-1.553, 2.501, 0.448], [-1.553, 0.602, 0.448], [-10.871, 2.501, 0.448], [-10.871, 0.602, 0.448], [-7.765, 2.501, 0.448], [-7.765, 0.602, 0.448], [-1.553, 0.014, 2.242], [-1.553, 3.089, 2.242], [-10.871, 0.014, 2.242], [-10.871, 3.089, 2.242], [-7.765, 0.014, 2.242], [-7.765, 3.089, 2.242], [-4.659, 0.014, 2.242], [-4.659, 3.089, 2.242], [-3.106, 2.501, 3.138], [-3.106, 0.602, 3.138], [0.0, 2.501, 3.138], [0.0, 0.602, 3.138], [-9.318, 2.501, 3.138], [-9.318, 0.602, 3.138], [-6.212, 2.501, 3.138], [-6.212, 0.602, 3.138], [0.0, 0.014, 4.931], [0.0, 3.089, 4.931], [-9.318, 0.014, 4.931], [-9.318, 3.089, 4.931], [-6.212, 0.014, 4.931], [-6.212, 3.089, 4.931], [-3.106, 0.014, 4.931], [-3.106, 3.089, 4.931], [-1.557, 2.501, 5.823], [-1.56, 0.602, 5.836], [-10.87, 2.498, 5.798], [-10.871, 0.607, 5.808], [-7.76, 2.501, 5.823], [-7.759, 0.602, 5.836], [-4.659, 2.504, 5.846], [-4.659, 0.597, 5.866], [-10.87, 4.987, 7.577], [-10.869, 3.095, 7.578], [-7.749, 4.987, 7.621], [-1.566, 4.987, 7.621], [-1.568, 3.088, 7.625], [-7.747, 3.089, 7.624], [-4.658, 4.988, 7.667], [-4.658, 3.083, 7.671], [0.002, 0.611, 8.472], [-9.318, 0.611, 8.472], [-12.411, 2.5, 8.46], [-9.327, 2.5, 8.46], [-3.095, 2.497, 8.553], [-6.22, 2.497, 8.553], [-6.216, 0.594, 8.599], [-3.1, 0.594, 8.599], [-12.379, 4.991, 10.238], [-9.357, 4.99, 10.238], [-12.384, 3.121, 10.23], [-9.352, 3.12, 10.231], [-6.248, 3.077, 10.384], [-3.066, 3.077, 10.384], [-3.07, 4.971, 10.396], [-6.244, 4.971, 10.396], [-10.868, 0.669, 11.077], [-7.845, 0.628, 11.226], [-1.469, 0.628, 11.225], [-10.869, 2.528, 11.216], [-7.872, 2.553, 11.226], [-1.441, 2.555, 11.226], [-4.657, 2.516, 11.276], [-4.657, 0.568, 11.304], [-0.883, 0.321, 12.909], [-8.432, 0.321, 12.911], [-4.656, 0.214, 13.093], [-10.873, 0.731, 13.25], [-0.434, 2.954, 13.475], [-8.881, 2.956, 13.476], [-4.653, 2.824, 13.668], [-2.579, 4.527, 14.402], [-6.733, 4.52, 14.401], [-6.782, 2.064, 14.591], [-2.523, 2.066, 14.595], [-10.868, 2.526, 14.828], [-0.437, 1.058, 15.414], [-8.865, 1.061, 15.414], [-4.662, 0.988, 15.579], [-0.45, 3.572, 16.217], [-8.851, 3.574, 16.223], [-4.654, 3.492, 16.31], [-6.732, 4.546, 17.001], [-10.863, 4.565, 17.031], [-2.58, 4.546, 16.993], [-6.773, 1.908, 17.151], [-10.863, 1.908, 17.193], [-2.542, 1.906, 17.147], [-8.792, 0.372, 18.395], [-0.516, 0.368, 18.39], [-4.659, 0.365, 18.382], [-8.806, 2.719, 18.568], [-0.509, 2.716, 18.546], [-4.654, 2.69, 18.606], [-6.731, 3.708, 19.338], [-10.87, 3.722, 19.344], [-2.582, 3.722, 19.325], [-6.723, 1.226, 20.157], [-10.876, 1.23, 20.145], [-2.591, 1.231, 20.138], [-8.812, 0.222, 20.926], [-0.525, 0.232, 20.963], [-4.646, 0.227, 20.942], [-8.828, 2.854, 21.118], [-0.528, 2.858, 21.052], [-4.628, 2.861, 21.118], [-6.728, 4.367, 22.289], [-10.94, 4.407, 22.321], [-2.532, 4.41, 22.327], [-6.731, 2.046, 22.459], [-10.868, 2.071, 22.476], [-2.598, 2.072, 22.472]]}, "structure_relaxed_in_r2scan": {"lattice_angstrom": [[0.0, 4.974, 0.0], [-12.424, 0.0, 0.0], [-3.638, 0.054, 39.475]], "species": ["Ir", "Ir", "Ir", "Ir", "Ir", "Ir", "Si", "Si", "Si", "Ir", "Ir", "Si", "Ir", "Ir", "Ir", "Si", "Si", "Si", "N", "Al", "Al", "Al", "Al", "N", "N", "N", "N", "N", "Al", "Al", "Al", "N", "N", "Al", "N", "N", "Al", "Al", "Al", "Al", "N", "N", "N", "Al", "N", "N", "Al", "Al", "N", "Al", "Al", "N", "Al", "N", "Al", "N", "Al", "N", "Al", "N", "Al", "N", "Al", "N", "Al", "N", "Al", "N", "Al", "N", "Al", "N", "Al", "N", "Al", "N", "Al", "N", "Al", "N", "Al", "N", "Al", "N", "Al", "N", "Al", "N", "Al", "N", "Al", "N", "Al", "N", "Al", "N", "Al", "N", "Al", "N", "Al", "N", "Al", "N", "Al", "N", "Al", "N", "Al", "N", "Al", "N", "Al", "N", "Al", "N", "Al", "N", "Al", "N", "Al", "N", "Al", "N", "Al", "N", "Al", "N", "Al", "N", "Al", "N", "Al", "Al", "N", "N", "Al", "N", "N", "N", "Al", "Al", "Al", "Al", "N", "N", "Al", "Al", "N", "N", "N", "N", "Al", "Al", "N", "N", "N", "Al", "Al", "Al", "Al", "N", "Si", "Si", "Si", "Ir", "Ir", "Ir", "Ir", "Ir", "Ir", "Si", "Si", "Si", "Ir", "Ir", "Ir", "Ir", "Ir", "Ir", "Si", "Si", "Si", "Ir", "Ir", "Ir", "Ir", "Ir", "Ir", "Si", "Si", "Si", "Ir", "Ir", "Ir", "Ir", "Ir", "Ir", "Si", "Si", "Si", "Ir", "Ir", "Ir", "Ir", "Ir", "Ir", "Si", "Si", "Si"], "cartesian_positions_angstrom": [[-5.131, 0.95, -16.256], [-1.044, 0.944, -16.264], [-9.31, 1.148, -16.235], [-4.971, 3.377, -15.349], [-1.255, 3.364, -15.343], [-9.316, 3.679, -15.249], [-3.108, 4.929, -14.844], [-6.944, 4.552, -14.81], [-11.696, 4.543, -14.834], [-11.28, 1.94, -14.28], [-7.355, 1.943, -14.272], [-9.321, 0.505, -13.733], [-5.092, 0.44, -13.472], [-1.123, 0.443, -13.481], [-3.109, 3.178, -13.162], [-9.32, 2.763, -13.077], [-0.651, 2.777, -12.904], [-5.561, 2.779, -12.9], [-9.319, 3.063, -11.327], [-9.319, 4.998, -11.277], [-0.146, 5.033, -11.248], [-6.069, 0.059, -11.242], [-3.109, 5.037, -11.224], [-0.092, 3.113, -11.206], [-6.123, 3.113, -11.201], [-3.108, 3.182, -11.012], [-10.906, 0.589, -10.412], [-7.734, 0.588, -10.411], [-10.928, 2.481, -10.415], [-7.711, 2.48, -10.414], [-4.617, 2.511, -10.222], [-1.593, 0.647, -10.207], [-4.622, 0.647, -10.203], [-1.597, 2.511, -10.225], [-10.874, 3.079, -8.608], [-7.764, 3.079, -8.607], [-10.885, 4.985, -8.58], [-7.753, 4.985, -8.579], [-4.645, 4.992, -8.462], [-1.569, 4.992, -8.464], [-4.662, 3.103, -8.444], [-1.551, 3.103, -8.447], [-9.319, 0.593, -7.681], [-9.319, 2.499, -7.682], [-6.238, 0.602, -7.622], [-12.4, 0.602, -7.623], [-6.231, 2.5, -7.624], [-12.407, 2.501, -7.625], [-3.106, 0.612, -7.562], [-3.106, 2.503, -7.574], [-6.218, 0.014, -5.829], [-6.221, 3.089, -5.829], [-3.106, 0.011, -5.799], [-3.106, 3.095, -5.795], [0.005, 0.014, -5.83], [0.009, 3.089, -5.83], [-9.318, 0.018, -5.858], [-9.318, 3.082, -5.868], [-7.765, 2.501, -4.931], [-7.765, 0.602, -4.931], [-4.659, 2.501, -4.931], [-4.659, 0.602, -4.931], [-1.553, 2.501, -4.931], [-1.553, 0.602, -4.931], [-10.871, 2.501, -4.931], [-10.871, 0.602, -4.931], [-4.659, 0.014, -3.138], [-4.659, 3.089, -3.138], [-1.553, 0.014, -3.138], [-1.553, 3.089, -3.138], [-10.871, 0.014, -3.138], [-10.871, 3.089, -3.138], [-7.765, 0.014, -3.138], [-7.765, 3.089, -3.138], [-6.212, 2.501, -2.242], [-6.212, 0.602, -2.242], [-3.106, 2.501, -2.242], [-3.106, 0.602, -2.242], [0.0, 2.501, -2.242], [0.0, 0.602, -2.242], [-9.318, 2.501, -2.242], [-9.318, 0.602, -2.242], [-3.106, 0.014, -0.448], [-3.106, 3.089, -0.448], [0.0, 0.014, -0.448], [0.0, 3.089, -0.448], [-9.318, 0.014, -0.448], [-9.318, 3.089, -0.448], [-6.212, 0.014, -0.448], [-6.212, 3.089, -0.448], [-4.659, 2.501, 0.448], [-4.659, 0.602, 0.448], [-1.553, 2.501, 0.448], [-1.553, 0.602, 0.448], [-10.871, 2.501, 0.448], [-10.871, 0.602, 0.448], [-7.765, 2.501, 0.448], [-7.765, 0.602, 0.448], [-1.553, 0.014, 2.242], [-1.553, 3.089, 2.242], [-10.871, 0.014, 2.242], [-10.871, 3.089, 2.242], [-7.765, 0.014, 2.242], [-7.765, 3.089, 2.242], [-4.659, 0.014, 2.242], [-4.659, 3.089, 2.242], [-3.106, 2.501, 3.138], [-3.106, 0.602, 3.138], [0.0, 2.501, 3.138], [0.0, 0.602, 3.138], [-9.318, 2.501, 3.138], [-9.318, 0.602, 3.138], [-6.212, 2.501, 3.138], [-6.212, 0.602, 3.138], [0.0, 0.014, 4.931], [0.0, 3.089, 4.931], [-9.318, 0.014, 4.931], [-9.318, 3.089, 4.931], [-6.212, 0.014, 4.931], [-6.212, 3.089, 4.931], [-3.106, 0.014, 4.931], [-3.106, 3.089, 4.931], [-1.558, 2.501, 5.831], [-1.56, 0.602, 5.827], [-10.871, 2.499, 5.806], [-10.871, 0.608, 5.8], [-7.76, 2.501, 5.831], [-7.757, 0.602, 5.827], [-4.659, 2.504, 5.858], [-4.659, 0.597, 5.862], [-10.871, 4.992, 7.584], [-10.871, 3.1, 7.571], [-7.747, 4.989, 7.626], [-1.57, 4.989, 7.626], [-1.571, 3.091, 7.619], [-7.746, 3.091, 7.618], [-4.659, 4.988, 7.68], [-4.659, 3.082, 7.671], [-0.003, 0.619, 8.459], [-9.315, 0.619, 8.458], [-12.412, 2.509, 8.473], [-9.33, 2.509, 8.473], [-3.092, 2.502, 8.574], [-6.225, 2.502, 8.573], [-6.218, 0.596, 8.596], [-3.1, 0.596, 8.596], [-12.386, 5.001, 10.239], [-9.355, 5.001, 10.238], [-12.389, 3.135, 10.223], [-9.352, 3.135, 10.222], [-6.252, 3.082, 10.385], [-3.065, 3.082, 10.385], [-3.069, 4.971, 10.411], [-6.248, 4.971, 10.41], [-10.87, 0.695, 11.033], [-7.849, 0.632, 11.226], [-1.468, 0.632, 11.227], [-10.87, 2.554, 11.231], [-7.882, 2.555, 11.246], [-1.436, 2.556, 11.247], [-4.659, 2.51, 11.284], [-4.659, 0.572, 11.295], [-0.893, 0.338, 12.918], [-8.422, 0.337, 12.918], [-4.66, 0.248, 13.098], [-10.87, 0.695, 13.194], [-0.421, 2.963, 13.498], [-8.893, 2.963, 13.496], [-4.655, 2.823, 13.655], [-2.6, 4.515, 14.369], [-6.715, 4.515, 14.37], [-6.783, 2.064, 14.59], [-2.53, 2.063, 14.599], [-10.868, 2.421, 14.842], [-0.457, 1.029, 15.399], [-8.853, 1.032, 15.399], [-4.66, 1.008, 15.54], [-0.456, 3.546, 16.235], [-8.858, 3.548, 16.235], [-4.658, 3.511, 16.315], [-6.745, 4.562, 16.945], [-10.868, 4.548, 17.04], [-2.571, 4.565, 16.943], [-6.76, 1.909, 17.154], [-10.864, 1.875, 17.214], [-2.557, 1.909, 17.162], [-8.779, 0.349, 18.4], [-0.526, 0.35, 18.402], [-4.668, 0.385, 18.398], [-8.802, 2.688, 18.558], [-0.514, 2.687, 18.543], [-4.655, 2.693, 18.593], [-6.727, 3.705, 19.324], [-10.863, 3.715, 19.343], [-2.594, 3.728, 19.319], [-6.728, 1.228, 20.132], [-10.871, 1.225, 20.139], [-2.586, 1.241, 20.112], [-8.806, 0.188, 20.904], [-0.52, 0.233, 20.929], [-4.646, 0.191, 20.903], [-8.838, 2.828, 21.1], [-0.51, 2.863, 21.038], [-4.624, 2.834, 21.097], [-6.731, 4.353, 22.228], [-10.953, 4.42, 22.293], [-2.503, 4.425, 22.265], [-6.73, 2.043, 22.427], [-10.848, 2.096, 22.487], [-2.612, 2.099, 22.468]]}}], "notes_on_the_results": {"notes": ["the search could add or remove atoms at the chemical potentials given, as if from a reservoir, and the interface energy includes what that gained; had the two crystals been their only source, with pure elements left over, the same cells would give 2.18 J/m², or less if those elements reacted in turn"]}, "run_times": ["structure search with the learned potential PET-MAD, 2 runs (210 to 228 atoms): 1,053 to 1,056 s each on 16 vCPUs (AMD EPYC).", "r²SCAN relaxation in our DFT code (210 atoms): 395 s on 16 vCPUs (AMD EPYC).", "r²SCAN single point in our DFT code (210 atoms): 1,078 s on 16 vCPUs (Intel Xeon)."]}